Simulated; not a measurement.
{"formula": "LiZnN", "space_group": "F-43m", "property": "a U for most anions' p and metals' d shells, and the gap", "method": {"name": "ACBN0, starting from the crystal as relaxed in r²SCAN", "program": "Octopus 16.4; Quantum ESPRESSO 7.5", "run_in": "PBEsol+U by ACBN0", "as_run": ["Octopus calculated a U, less its J, for each shell below, from its own orbitals and occupations by ACBN0, self-consistently in PBEsol, without spin or spin–orbit coupling and with no atom moved."], "by_quantity": ["band gap: PBEsol with ACBN0's U's"], "in_general": "ACBN0 gives most anions' p shells and most metals' filled or filling d shells a U, from their Hartree–Fock energy, self-consistently in PBEsol without spin–orbit coupling. Its orbitals aren't orthogonalised, which can change gaps by 1 eV. A magnet starts from its ground state's order, and its orbitals' states aren't searched. On 67 crystals, four magnetic, our tests missed measured gaps by 0.5 eV on average, and by up to 2.4. Octopus calculates the U's and the bands, and Quantum ESPRESSO checks the gap with the same U's. Our own scripts read the gaps from them."}, "notes": ["Octopus calculated a U, less its J, for each shell below, from its own orbitals and occupations by ACBN0, self-consistently in PBEsol, without spin or spin–orbit coupling and with no atom moved.", "Hubbard U: Zn 3d 14.75 and N 2p 5.60 eV. No other shell gets one. A state counts towards a U by its share on that shell, so the U is smaller, often by half, where the shell's band mixes with another.", "The band edges were sought on the k-mesh, and at the ground state's own edges and nearest valleys."], "structure": {"cell": {"a": 4.863}, "sites": [["Li", "4a", 0, 0, 0], ["Zn", "4b", 0.5, 0.5, 0.5], ["N", "4c", 0.25, 0.25, 0.25]], "relaxed_in": "r²SCAN", "starting_structure": "a measured one from the Crystallography Open Database"}, "values": {"band_gap_by_ACBN0_in_eV": 2.3, "mean_U_of_the_most_electronegative_anion's_p_shell_by_ACBN0_in_eV": 5.6}, "notes_on_the_results": {"notes": ["Band gap: those U's give 2.30 eV (Quantum ESPRESSO, which checks it, gives 2.35 eV). It is direct. In plain PBEsol, on the same structure, the gap is 0.66 eV."]}, "run_times": {"this_calculation": ["Octopus, PBEsol ACBN0 self-consistent DFT+U ground state with a second run without U (3 atoms, 4×4×4 k-mesh, 20×20×20 real-space grid): 42 s on 16 vCPUs (AMD EPYC)."]}}